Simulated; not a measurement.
{"formula": "LaMgAg4", "space_group": "F-43m", "property": "Bader charges", "method": {"name": "r²SCAN, with Bader's analysis of the density", "program": "our DFT code", "known_error": "In our tests on over 100 crystals, our DFT code's and VASP's mean charges of an element differed by 0.01 e in the median, and by about 0.3 e at most, in perchlorates, where our DFT code's match a calculation with all the electrons."}, "notes": ["A Bader charge is not an oxidation state: in a salt it's usually smaller, and in an alloy it also counts how the atoms share the space.", "Our own script averages the atoms' charges, and gives any maximum of the density on a bond between two like atoms of a non-metal or metalloid to those atoms.", "Electrons between the atoms, as in an electride, count as an atom's unless the density has a maximum there."], "structure": {"cell": {"a": 7.989}, "sites": [["La", "4a", 0, 0, 0], ["Mg", "4c", 0.25, 0.25, 0.25], ["Ag", "16e", 0.6239, 0.6239, 0.6239]], "relaxed_in": "r²SCAN", "starting_structure": "a calculated one from the Alexandria database"}, "values": {"mean_charges_e": {"La": 1.41, "Mg": 1.28, "Ag": -0.67}, "mean_basin_volumes_Å3": {"La": 23.5, "Mg": 10.0, "Ag": 23.5}}, "ground_state": {"method": "r²SCAN", "program": "our DFT code", "energy_above_hull_meV_per_atom": 41, "magnetic_order": "none"}, "run_times": {"this_property": ["Our DFT code, r²SCAN single point with Bader charges (6 atoms, 9×9×9 k-mesh): 12 s on 4 vCPUs (AMD EPYC)."]}}